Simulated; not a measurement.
{"material": "amorphous SiO₂/largely crystalline HfO₂ with an oxide layer of 50% La and 50% Pm", "family": "dipole layers between amorphous silica and largely crystalline hafnia", "design": {"dopant": "La", "codopant": "Pm", "share": 50}, "added_cations_1e14_per_cm2": {"La": 3.63, "Pm": 3.63}, "method": "Learned potentials made this structure. NEP89 quenched the two films, and PET-MAD relaxed them, and then, with every mass set to 25 u, melted the middle of the stack at 5000 K, held it at 3200 K for 4.5 ps, cooled it to 1400 K in 9 ps and then to 100 K, and relaxed it. r²SCAN in our DFT code at 500 eV (PAW, Γ point, dipole correction) then relaxed it for up to 12 steps, towards 0.12 eV/Å. Atoms tagged 0 stayed where the potentials put them, and those tagged 2 moved as one body. The undoped stacks' and crystalline oxides' values were calculated beforehand in our DFT code, with the same PAW files. A threshold shift is the vacuum step of a blank, which is the same stack with a layer of HfO₂, less this stack's. The learned potential is poor for open 4f shells, so it melted La in place of Pm, and only the DFT relaxation tells the two apart. There Pm is trivalent, with its 4f electrons held in the core, so their levels are left out of the gap.", "check_against_measurements": "This method missed its check: for six elements, differences between mean shifts were 0.32 V off, where 0.25 was allowed and predicting no change gives 0.44. That supports a large change's direction, and not its size. The other quantities are unchecked. No measured shift was compared for Pm.", "limits": "There is no silicon channel, gate metal or fixed charge, and the layer was put at the interface by hand. The potentials have no explicit long-range electrostatics. PET-MAD's energies favour large dipoles more than r²SCAN's do, so it probably exaggerates differences between layers. The slab's free faces can set its gap. The melt's height is fixed by an assumed volume for each oxide, which the added thickness mostly repeats.", "note": "This is one small glass. Its step scatters from glass to glass by 0.6 to 1.2 V, depending on the layer, so only the mean of many is a prediction. A state's shares are as our DFT code divides it among the atoms, and another division would give other shares.", "caution": "Some of these results are doubtful; see the notes after them.", "zero_of_the_shifts": "The blank only adds HfO₂ to HfO₂, which should shift nothing, yet its vacuum step lies 0.26 ± 0.05 V from that of the stack with no layer, for an unknown cause. So the zero of these shifts is unsure by about that much, and those from the blank were mostly more negative than the measured ones.", "threshold_shift_of_all_cells_V": {"mean": -0.675, "standard_error": 0.064, "cells": 128, "mean_from_the_stack_with_no_layer": -0.411}, "r2SCAN": {"vacuum_step_hafnia_less_silica_eV": -0.795, "slab_gap_eV": 4.191, "highest_filled_state_shares": {"Si": 0.01, "O": 0.94, "Hf": 0.03, "La": 0.02, "Pm": 0.01}, "lowest_empty_state_shares": {"Si": 0.02, "O": 0.33, "Hf": 0.05, "La": 0.55, "Pm": 0.05}, "threshold_shift_V": -0.745, "largest_force_left_eV_per_angstrom": 0.088, "dopants": {"La": {"effective_coordination_number": 5.14, "oxygen_bond_angstrom": 2.416, "share_of_its_oxygens_on_Si": 0.39, "share_of_its_oxygens_on_Hf": 0.72}, "Pm": {"effective_coordination_number": 5.28, "oxygen_bond_angstrom": 2.362, "share_of_its_oxygens_on_Si": 0.22, "share_of_its_oxygens_on_Hf": 0.67}}, "Si_O_Si_bridges": 43, "oxygens_on_one_Si": 10, "O_O_bonds": 0}, "structure_from_the_learned_potentials": {"cell_angstrom": [10.5, 10.5, 30.0], "elements": "Si O Si O O O O Si Si Si O Si Si O O O O O Si O O O Si Si O O Si O O Si Si O Si O O O O O Si O O Si O O O O O Si Si O O O O Si Si O O O O O O Si Si O O O O Si O Si O O O Hf Hf O Hf Hf O Hf Hf O O O O O O O O O Hf Hf Hf O O O O O O O Hf Hf Hf Hf O O O O Hf O O O Hf O O Hf O O O O O Hf O O O O O Hf O O O O Hf O Hf Hf Hf Hf O O O O O Hf La O La Pm O La O Pm Pm O O O O O O O O O Pm La", "tags": "11111001000011011001110101010110000100111000010100101100000111001011101122211121121121111122211112121112121211111212221211212212111211111211122111111111111111111111", "positions_angstrom": [[6.437, 6.9, 9.827], [0.157, 10.423, 12.72], [1.784, 4.285, 10.689], [3.607, 1.429, 12.614], [7.177, 0.352, 9.941], [4.228, 0.771, 6.181], [3.615, 0.023, 8.536], [0.079, 6.665, 10.345], [8.544, 1.323, 6.297], [1.654, 8.799, 6.801], [7.317, 7.693, 6.278], [6.32, 3.353, 6.333], [8.091, 5.902, 11.945], [6.866, 2.901, 10.523], [10.498, 6.438, 8.722], [6.895, 8.363, 10.232], [0.61, 5.257, 11.15], [3.289, 8.769, 6.632], [4.272, 9.977, 7.15], [9.116, 6.791, 11.039], [2.229, 0.134, 14.598], [8.75, 1.832, 15.333], [1.027, 1.058, 6.012], [5.683, 2.951, 9.403], [3.034, 5.487, 8.198], [4.386, 2.191, 10.092], [7.544, 6.204, 6.921], [6.669, 5.956, 11.13], [8.376, 9.32, 8.161], [3.154, 1.774, 11.09], [7.834, 2.92, 11.836], [3.107, 3.1, 7.307], [0.102, 6.146, 7.142], [7.594, 2.522, 5.748], [7.888, 10.376, 5.881], [8.998, 1.809, 11.797], [9.104, 5.886, 6.614], [1.35, 9.315, 8.343], [0.671, 0.494, 14.168], [9.766, 0.027, 10.124], [1.131, 7.742, 10.815], [2.081, 4.222, 7.842], [1.308, 1.248, 7.618], [0.946, 4.78, 6.835], [2.177, 1.953, 5.234], [10.393, 10.185, 15.382], [8.712, 1.345, 7.941], [6.838, 9.717, 11.095], [7.343, 9.203, 6.881], [6.665, 4.953, 6.34], [7.046, 2.685, 13.258], [1.139, 9.95, 5.754], [5.504, 9.884, 11.907], [4.056, 5.575, 9.421], [8.544, 0.18, 9.065], [5.803, 9.532, 7.273], [6.145, 2.661, 7.811], [0.892, 7.412, 6.493], [7.179, 6.339, 8.5], [8.559, 4.348, 11.909], [1.459, 3.693, 9.232], [9.438, 0.25, 11.72], [2.012, 0.276, 8.729], [4.918, 3.121, 5.496], [3.136, 5.249, 10.736], [10.025, 1.533, 5.652], [2.08, 0.85, 10.261], [7.262, 2.268, 14.834], [5.206, 4.483, 9.276], [3.613, 2.255, 6.007], [4.81, 6.979, 9.587], [8.157, 9.804, 12.107], [2.077, 9.673, 22.917], [9.083, 8.002, 24.047], [0.344, 5.565, 22.439], [0.369, 6.398, 20.474], [9.094, 2.657, 21.809], [2.773, 2.849, 14.133], [9.093, 4.576, 22.944], [3.706, 5.52, 18.468], [5.646, 8.03, 20.38], [7.334, 6.757, 24.175], [9.08, 1.732, 19.93], [7.308, 1.154, 21.663], [5.581, 1.609, 23.622], [7.211, 1.305, 17.679], [0.345, 9.088, 20.415], [5.62, 9.76, 19.026], [5.58, 1.758, 19.863], [9.007, 9.998, 18.69], [3.824, 0.274, 23.454], [7.325, 0.273, 23.466], [5.581, 8.01, 24.041], [5.504, 7.001, 18.696], [3.842, 3.652, 21.372], [2.088, 1.701, 19.939], [7.889, 9.199, 16.096], [3.836, 9.196, 24.757], [3.768, 9.026, 20.562], [9.084, 1.606, 23.637], [2.326, 0.542, 16.814], [5.485, 2.4, 16.973], [3.858, 0.486, 19.672], [3.844, 5.568, 22.437], [7.361, 6.42, 20.524], [2.083, 1.61, 23.619], [9.128, 7.057, 18.55], [2.072, 7.103, 22.24], [8.866, 0.264, 16.773], [3.88, 1.108, 21.646], [2.094, 10.069, 18.628], [7.421, 9.078, 20.599], [2.078, 2.659, 21.801], [5.594, 4.582, 22.934], [3.702, 6.267, 20.453], [0.323, 0.272, 23.464], [5.574, 7.102, 22.235], [3.833, 6.755, 24.178], [0.247, 1.197, 17.541], [0.329, 9.192, 24.766], [3.972, 1.294, 17.718], [9.078, 7.941, 20.306], [7.323, 9.194, 24.766], [9.537, 4.3, 18.164], [2.093, 4.58, 22.936], [0.334, 6.751, 24.184], [7.342, 3.694, 21.304], [7.349, 5.566, 22.437], [0.338, 3.67, 21.381], [0.726, 2.128, 14.057], [0.257, 6.149, 16.45], [5.583, 9.674, 22.905], [7.326, 0.544, 19.652], [3.684, 9.527, 16.344], [0.324, 0.568, 19.589], [0.356, 5.78, 18.44], [5.594, 2.667, 21.806], [2.08, 8.005, 24.046], [2.158, 2.44, 16.088], [2.799, 4.768, 13.866], [0.316, 1.117, 21.652], [9.086, 7.098, 22.239], [9.077, 9.669, 22.92], [2.074, 7.946, 20.326], [5.781, 8.501, 16.946], [0.825, 7.499, 14.12], [0.082, 3.305, 16.323], [5.354, 5.38, 14.923], [2.178, 3.037, 11.614], [9.144, 7.438, 15.102], [5.201, 4.128, 18.009], [7.402, 5.305, 18.347], [2.226, 7.612, 15.946], [6.929, 3.56, 15.811], [7.88, 6.381, 13.457], [6.928, 6.486, 16.267], [1.993, 4.559, 18.259], [4.467, 3.057, 15.243], [4.022, 7.764, 14.104], [2.115, 7.168, 18.482], [3.988, 6.268, 16.599], [6.188, 1.091, 15.228], [2.348, 6.958, 12.597], [4.559, 10.112, 13.932]]}, "structure_after_r2SCAN": {"cell_angstrom": [10.5, 10.5, 30.0], "elements": "Si O Si O O O O Si Si Si O Si Si O O O O O Si O O O Si Si O O Si O O Si Si O Si O O O O O Si O O Si O O O O O Si Si O O O O Si Si O O O O O O Si Si O O O O Si O Si O O O Hf Hf O Hf Hf O Hf Hf O O O O O O O O O Hf Hf Hf O O O O O O O Hf Hf Hf Hf O O O O Hf O O O Hf O O Hf O O O O O Hf O O O O O Hf O O O O Hf O Hf Hf Hf Hf O O O O O Hf La O La Pm O La O Pm Pm O O O O O O O O O Pm La", "tags": "11111001000011011001110101010110000100111000010100101100000111001011101122211121121121111122211112121112121211111212221211212212111211111211122111111111111111111111", "positions_angstrom": [[6.416, 6.924, 9.803], [0.1, 10.52, 12.673], [1.762, 4.348, 10.679], [3.698, 1.588, 12.512], [7.167, 0.365, 9.914], [4.228, 0.771, 6.181], [3.615, 0.023, 8.536], [0.064, 6.714, 10.334], [8.544, 1.323, 6.297], [1.654, 8.799, 6.801], [7.317, 7.693, 6.278], [6.32, 3.353, 6.333], [8.073, 5.908, 11.883], [6.829, 2.925, 10.448], [10.498, 6.438, 8.722], [6.882, 8.383, 10.193], [0.6, 5.318, 11.164], [3.289, 8.769, 6.632], [4.272, 9.977, 7.15], [9.078, 6.809, 10.971], [2.212, 0.62, 14.345], [8.525, 1.879, 15.093], [1.027, 1.058, 6.012], [5.648, 3.003, 9.357], [3.034, 5.487, 8.198], [4.316, 2.275, 9.98], [7.544, 6.204, 6.921], [6.631, 5.986, 11.109], [8.376, 9.32, 8.161], [3.142, 1.855, 11.025], [7.748, 2.957, 11.777], [3.107, 3.1, 7.307], [0.102, 6.146, 7.142], [7.594, 2.522, 5.748], [7.888, 10.376, 5.881], [8.875, 1.818, 11.781], [9.104, 5.886, 6.614], [1.35, 9.315, 8.343], [0.603, 0.783, 14.01], [9.764, 0.055, 10.115], [1.112, 7.79, 10.801], [2.081, 4.222, 7.842], [1.308, 1.248, 7.618], [0.946, 4.78, 6.835], [2.177, 1.953, 5.234], [10.54, 10.498, 15.356], [8.712, 1.345, 7.941], [6.805, 9.731, 11.056], [7.343, 9.203, 6.881], [6.665, 4.953, 6.34], [6.846, 2.786, 13.129], [1.139, 9.95, 5.754], [5.452, 9.909, 11.832], [4.047, 5.618, 9.415], [8.544, 0.18, 9.065], [5.803, 9.532, 7.273], [6.145, 2.661, 7.811], [0.892, 7.412, 6.493], [7.179, 6.339, 8.5], [8.534, 4.355, 11.831], [1.438, 3.729, 9.231], [9.362, 0.286, 11.688], [2.012, 0.276, 8.729], [4.918, 3.121, 5.496], [3.12, 5.303, 10.727], [10.025, 1.533, 5.652], [2.077, 0.872, 10.254], [7.006, 2.339, 14.698], [5.207, 4.544, 9.241], [3.613, 2.255, 6.007], [4.795, 7.026, 9.542], [8.119, 9.798, 12.071], [1.875, 10.033, 22.592], [8.881, 8.362, 23.723], [0.142, 5.925, 22.114], [0.146, 6.739, 20.172], [8.89, 3.014, 21.492], [2.671, 2.975, 14.026], [8.89, 4.936, 22.62], [3.526, 5.687, 18.32], [5.413, 8.327, 20.049], [7.132, 7.117, 23.85], [8.857, 1.966, 19.68], [7.026, 1.508, 21.34], [5.379, 1.97, 23.297], [7.117, 1.447, 17.438], [0.131, 9.387, 20.224], [5.418, 10.008, 18.708], [5.392, 2.064, 19.396], [8.838, 10.144, 18.524], [3.622, 0.634, 23.13], [7.123, 0.634, 23.141], [5.378, 8.37, 23.716], [5.32, 7.259, 18.385], [3.644, 4.026, 20.991], [1.903, 1.966, 19.656], [7.841, 9.334, 15.885], [3.634, 9.556, 24.433], [3.567, 9.343, 20.298], [8.882, 1.966, 23.313], [2.007, 0.736, 16.591], [5.342, 2.56, 17.002], [3.639, 0.745, 19.38], [3.642, 5.928, 22.113], [7.187, 6.728, 20.179], [1.881, 1.97, 23.295], [8.977, 7.291, 18.169], [1.87, 7.463, 21.916], [8.744, 0.418, 16.589], [3.746, 1.481, 21.314], [1.858, 10.254, 18.459], [7.197, 9.355, 20.346], [1.874, 3.021, 21.469], [5.392, 4.942, 22.61], [3.548, 6.655, 20.164], [0.121, 0.632, 23.14], [5.372, 7.462, 21.91], [3.631, 7.115, 23.853], [0.007, 1.454, 17.401], [0.127, 9.552, 24.441], [3.717, 1.464, 17.421], [8.877, 8.254, 19.92], [7.121, 9.555, 24.441], [9.248, 4.517, 17.953], [1.891, 4.94, 22.611], [0.132, 7.111, 23.86], [7.136, 4.038, 20.969], [7.147, 5.926, 22.112], [0.13, 4.034, 21.034], [0.519, 2.398, 13.827], [0.182, 6.067, 16.219], [5.38, 10.035, 22.581], [7.136, 0.765, 19.404], [3.308, 9.627, 16.141], [0.124, 0.839, 19.386], [0.156, 5.897, 18.249], [5.388, 3.018, 21.474], [1.878, 8.365, 23.721], [1.857, 2.677, 15.928], [2.802, 4.905, 13.683], [0.132, 1.524, 21.364], [8.884, 7.459, 21.915], [8.875, 10.029, 22.595], [1.855, 8.296, 19.963], [5.599, 8.671, 16.625], [0.727, 7.602, 14.022], [-0.233, 3.534, 16.03], [5.077, 5.396, 14.874], [2.135, 3.082, 11.58], [9.034, 7.453, 15.038], [5.092, 4.388, 17.86], [7.196, 5.615, 18.104], [2.109, 7.687, 15.804], [6.725, 3.644, 15.671], [7.896, 6.369, 13.396], [6.72, 6.641, 16.069], [1.822, 4.738, 18.309], [4.263, 3.215, 15.215], [3.866, 7.816, 14.003], [1.88, 7.378, 18.179], [3.74, 6.298, 16.414], [5.925, 1.175, 15.091], [2.249, 6.948, 12.58], [4.397, 10.208, 13.787]]}, "notes_on_the_results": {"known_limit": "Where our DFT code holds a lanthanide's 4f shell in the core, it uses pslibrary's PAW files with an added f projector. That projector was set by agreement with VASP, so a repeat in VASP isn't wholly independent. "}, "run_times": ["melt and quench of 2 cells with the learned potential PET-MAD, 64 runs (164 atoms): 2,078 to 4,706 s each on 4 vCPUs (AMD EPYC, Intel Xeon).", "r²SCAN relaxation in our DFT code, 128 runs (164 atoms): 149 to 1,070 s each on 16 vCPUs (AMD EPYC, Intel Xeon).", "HSE06 single point in our DFT code, 4 runs (164 atoms): 526 to 915 s each on 16 vCPUs (AMD EPYC, Intel Xeon)."]}